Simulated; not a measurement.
{"formula": "Mg2CdZnSe4", "space_group": "I-42m", "property": "point defect", "of": {"defect": "Cd vacancy"}, "method": {"name": "r²SCAN+rVV10 supercell at one k-point, searched from several starting structures in PBEsol, corrected for its size, and set against HSE06's band edges", "program": "VASP 6.6.1, with our DFT code for the band edges and the permittivity, and pydefect 0.10.1 for the correction", "known_error": "This sort of defect wasn't checked systematically, but donors' levels deeper than 0.1 eV were 0.4 eV from measured ones on average, and anion vacancies' 0.6 eV, and localised holes were up to 0.8 eV too deep; formation energies were 0.5 eV off for Schottky and Frenkel pairs, nearly all in halides, and a like calculation of neutral oxygen vacancies was 0.8 eV off."}, "notes": ["Charges from +4 to −2 were calculated, in a supercell of 48 atoms whose images lie 11.0 Å apart. There, at one mean-value k-point, away from Γ, VASP relaxed 36 defect structures with PBEsol, and then, with r²SCAN+rVV10, the best at each charge that the defect held. A relaxation stops, often at its first step in the second functional, once it is predicted to gain under 4 meV more in the first or 8 meV in the second, and that gain is counted. One that runs out of steps may have up to 50 meV left. The size correction (after Kumagai and Oba) uses a static permittivity of 7.9 to 8.1 by axis.", "The remaining notes are on the crystal's structure and ground state.", "The gap in r²SCAN+rVV10 is typically 20 to 30% too narrow, by our tests."], "caution": "Some of these results are doubtful; see the notes after them.", "structure": {"cell": {"a": 5.918, "c": 11.706}, "sites": [["Mg", "4d", 0, 0.5, 0.25], ["Cd", "2a", 0, 0, 0], ["Zn", "2b", 0, 0, 0.5], ["Se", "8i", 0.2359, 0.2359, 0.3755]], "relaxed_in": "r²SCAN+rVV10", "starting_structure": "a calculated one from the Alexandria database"}, "values": {"host_band_gap_eV": 2.71, "stable_charges": [2, -1, -2], "transition_levels": [{"charges": "+2/-1", "above_valence_band_eV": null, "below_conduction_band_eV": null}, {"charges": "-1/-2", "above_valence_band_eV": 1.63, "below_conduction_band_eV": 1.09, "kind": "hole localised at the defect"}], "formation_energy_with_fermi_level_at_valence_band_top_eV": {"+2": 1.29, "0": 2.83, "-1": 3.11, "-2": 4.74}, "formation_energy_with_fermi_level_in_mid_gap_eV": 1.75, "growth_for_these_energies": {"favours_the_defect": "most", "chemical_potentials_from_elements_at_0_K_eV": {"Cd": -1.39}, "in_equilibrium_with": ["the phases into which the crystal would decompose, in its place", "solid CdSe from the Materials Project", "solid MgSe from the Materials Project", "solid MgSe₂ from the Materials Project"]}, "opposite_growth": {"chemical_potentials_from_elements_at_0_K_eV": {"Cd": 0.0}, "in_equilibrium_with": ["the phases into which the crystal would decompose, in its place", "elemental Cd"], "adds_to_formation_energy_eV": 1.39}, "unpaired_electrons": {"+2": 0, "-1": 1, "-2": 0}, "capture_of_a_carrier": {"charge_before": -1, "captures": "electron", "zero_phonon_line_eV": 1.09, "relaxation_energy_eV": 0.49, "mean_phonon_energy_meV": 25, "huang_rhys_factor": 19.4, "classical_barrier_to_nonradiative_capture_eV": 0.18, "emission_peak_if_radiative_eV": 0.6, "emission_width_at_300_K_eV": 0.39}}, "ground_state": {"method": "r²SCAN+rVV10", "program": "our DFT code", "energy_above_hull_meV_per_atom": 20, "magnetic_order": "none"}, "notes_on_the_results": {"notes": ["Aligned by the mean electrostatic potential, HSE06's valence-band top lies 0.32 eV below r²SCAN+rVV10's, and its conduction-band bottom 0.17 eV above r²SCAN+rVV10's, whose gap is 2.22 eV with the supercell's settings. Unless it is said below, a deep level stays put while those edges move, so its depth changes by that edge's shift.", "The level (+2/−1) isn't settled, since if the localised hole comes out too deep, it comes out too near the valence band. The crossing (+2/−2) doesn't depend on that, and lies 0.86 eV above the valence-band top. At the level (−1/−2) the hole is localised on a single Se (one with 2 Mg and 1 Zn neighbours). Its energy is taken from the orbital that it empties, in the distorted cell with that orbital filled, since r²SCAN would spread it out, and moves with the valence-band top from r²SCAN to HSE06.", "At a charge of −2, its 4 nearest Se (at first 2.65 Å away) move about 0.2 Å inwards. At a charge of +2, one Se atom nearby moves 3.3 Å, into the empty site, and then has 3 Se at 2.48 to 2.64 Å. At a charge of −1 the defect has the localised hole. 70% of its orbital is on one Se, with 7% on another Se nearby. The first Se's bond to Zn, of 2.39 Å, lengthens by 0.10 Å, and its 2 bonds to Mg, of 2.50 Å, lengthen by 0.10 Å. The Se moves 0.36 Å relative to those neighbours.", "At a charge of 0 it or the atoms near it can rearrange, but the best such structure that was found misses being stable by 0.32 eV where it comes nearest: one Se atom nearby moves 1.0 Å towards the site, and then has 1 Se at 2.42 Å and 2 Mg at 2.59 to 2.61 Å, while one other Se atom moves 1.0 Å towards the site.", "These energies put the crystal 20 meV per atom above its competing phases of other formulas, which is within the functional's error, so it is taken as level with them, which narrows the chemical potentials' range or fixes them.", "At a charge of −1 the defect can capture an electron from the conduction-band bottom, which frees 1.09 eV. The atoms then move, by 4.5 amu^½ Å in mass-weighted distance, and give 0.49 eV to phonons, so the emission peaks at 0.60 eV. Of that relaxation, 0.13 eV is the correction for the cell's size, mostly for the ions' polarisation beyond it. The motion and its forces are only those within the cell. By the forces that set off that motion, the phonons' mean energy is 25 meV, and so the Huang–Rhys factor is 19. That makes the band 0.26 eV wide at half its height in the cold, and 0.39 eV at 300 K. The two states' parabolas cross 0.18 eV up, which is the classical barrier to capture without light. Any error in HSE06's gap passes into these energies. Stiff modes rule the phonons' mean energy, so the Huang–Rhys factor is a lower bound. In our tests in GaN, this method's emission peaks were 0.15 to 0.9 eV too low.", "At a charge of 0 at least one starting structure didn't settle, or rearranged the whole cell, and is left out. At a charge of 0 or above, the vacancy's holes can bond the anions around it in many ways. So further starting structures brought those anions together, or moved one towards the empty site. The most promising new structures, if any, were also relaxed in r²SCAN+rVV10, and count where it finds them clearly lower. A still lower one isn't ruled out.", "These numbers aren't settled, and are only for information. Counted from the valence-band top, the runs put the level (+2/−1) at 0.61 eV.", "With the Fermi level less than 0.35 eV below the conduction-band bottom its energy is below zero, so it would form until it had pushed the Fermi level back.", "At a charge of +2 it has in effect become Se on Cd's site beside a vacancy of Se. No barrier to that change was calculated, so a plain vacancy may persist, with other levels. Only the nearest neighbours are listed, so longer bonds may be left out. HSE06 often makes so wide a gap too narrow, by a few tenths of an eV or, in the widest, by over 2 eV, so levels may lie further from one edge or both than is given, and one just inside the true gap may be missed. The edges' error also passes into the formation energies of charged states, and of those with a shallow or localised carrier."]}, "run_times": {"this_property": ["Our DFT code, r²SCAN single point, 2 runs (8 atoms): 6 s (75 k-points) and 11 s (200 k-points) on 4 vCPUs.", "Our DFT code, r²SCAN single point with band energies, 3 runs (8 atoms): from 5 s (75 k-points, bands at 3 k-points) to 17 s (75 k-points, bands at 49 k-points) on 4 vCPUs, summing to 30 s.", "Our DFT code, HSE06 single point (8 atoms, 75 k-points): 55 s on 16 vCPUs (AMD EPYC).", "Our DFT code, r²SCAN DFPT Γ-point phonons, permittivity and Born charges with their ground state (8 atoms, 75 k-points, further k-points of its own for the field's response): 23 s on 16 vCPUs (AMD EPYC).", "pydefect, finite-size charge corrections, 43 runs: 2 to 4 s each on 4 vCPUs, summing to 95 s.", "Its runs, timed or not, include those on the perfect crystal, and any on an element, but not those behind its hull of competing phases."]}}